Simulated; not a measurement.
{"formula": "Na2ZnGe2Se6", "space_group": "I4/mcm", "property": "refractive index and optical absorption", "method": {"name": "r²SCAN+rVV10 by independent particles, moved to HSE06's gap, without excitons, local fields, phonons or spin–orbit coupling", "program": "dft", "known_error": "In our tests on 54 crystals with direct gaps over 1.2 eV, it missed the refractive index measured below the gap by 3% on average, while Abbe numbers were about a quarter too high, and absorption near the edge was often only half the measured."}, "notes": ["The onsets share the error of HSE06's gap. In our tests on 150 semiconductors to which it gave 1 to 4 eV, HSE06 missed the measured gap by 0.3 eV on average, and was up to about 1 eV too narrow in ionic ones.", "Coordinates of k are in the reciprocal axes of the conventional cell.", "The remaining notes are on the crystal's structure and ground state.", "The gap in r²SCAN+rVV10 is typically 20 to 30% too narrow, by our tests."], "structure": {"cell": {"a": 7.745, "c": 18.72}, "sites": [["Na", "8f", 0, 0, 0.1163], ["Zn", "4b", 0, 0.5, 0.25], ["Ge", "8g", 0, 0.5, 0.0857], ["Se", "8h", 0.164, 0.664, 0], ["Se", "16l", 0.1691, 0.6691, 0.3379]], "relaxed_in": "r²SCAN+rVV10", "starting_structure": "a measured one from the Crystallography Open Database"}, "values": {"refractive_index_at_long_wavelengths": 2.44, "electronic_permittivity": 5.95, "refractive_index_at_589_nm": 2.63, "refractive_index_at_589_nm_by_polarisation": {"across c": 2.52, "along c": 2.85}, "birefringence_at_long_wavelengths": 0.275, "birefringence_at_589_nm": 0.328, "abbe_number": null, "onset_of_direct_absorption_at_1_per_μm_eV": 2.86, "onset_above_band_gap_eV": 0.63, "onset_of_direct_absorption_at_10_per_μm_eV": 3.09, "direct_absorption_at_589_nm_per_μm": 0, "efficiency_of_an_ideal_solar_cell_0.5_μm_thick_by_direct_absorption_percent": 6.0}, "ground_state": {"method": "r²SCAN+rVV10", "program": "dft", "energy_above_hull_meV_per_atom": 8, "magnetic_order": "none"}, "notes_on_the_results": {"notes": ["Every transition is moved up by 0.64 eV, which makes the least direct gap 2.38 eV, as in HSE06. The band gap in HSE06 is 2.23 eV, and without phonons nothing is absorbed between the two.", "The transition across r²SCAN+rVV10's least direct gap, at the zone-boundary point k = (0, 0, 1), is forbidden or nearly so: its Kane energy 2|p|²/m is under 0.01 eV. The first transition at that point whose mean Kane energy is 1 eV or more lies 1.43 eV higher.", "Direct absorption that is under 1 per μm, but can still matter in a thick piece, begins at the least direct gap of 2.38 eV.", "The polarisations' onsets lie close together: their spread, from where one reaches 1 per μm to where all do, is 0.02 eV.", "Up to 9 eV, the mean ε₂, smoothed by 0.1 eV, has peaks of 5.4 at 3.9 eV and 8.9 at 5.9 eV.", "The mean index rises by 0.2007 from 656 to 486 nm, for an Abbe number of 8.1, which doesn't count, since the crystal absorbs at or near those wavelengths.", "Sunlight (AM1.5G) offers 10.1 mA/cm² above the band gap of 2.23 eV, of which a film 500 nm thick on a mirror, with no reflection at its front, absorbs 3.4 by direct transitions. With only the radiative loss of a perfect absorber with that gap, a film's efficiency would be 6.0%."]}, "run_times": {"this_property": ["HSE06 single point with band energies (22 atoms, 3×3×3 k-mesh, bands at 7 k-points): 1.8 min on 16 vCPUs (Intel Xeon).", "r²SCAN+rVV10 single point with independent-particle optics, 2 runs (22 atoms, 32 k-points): 54 s (1 k-point for the optics, 39 empty bands) and 8.8 min (102 empty bands, k·p interpolation between the k-points) on 4 vCPUs (AMD EPYC).", "Together these used 68 vCPU-minutes."]}}